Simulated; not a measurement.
{"formula": "MnNi2Au", "space_group": "P4/mmm", "property": "Bader charges", "method": {"name": "r²SCAN, with Bader's analysis of the density", "program": "our DFT code", "known_error": "In our tests on over 100 crystals, our DFT code's and VASP's mean charges of an element differed by 0.01 e in the median, and by about 0.3 e at most, in perchlorates, where our DFT code's match a calculation with all the electrons."}, "notes": ["A Bader charge is not an oxidation state: in a salt it's usually smaller, and in an alloy it also counts how the atoms share the space.", "Our own script averages the atoms' charges, and gives any maximum of the density on a bond between two like atoms of a non-metal or metalloid to those atoms.", "Electrons between the atoms, as in an electride, count as an atom's unless the density has a maximum there.", "The values leave out spin–orbit coupling.", "The remaining notes are on the crystal's structure and ground state.", "r²SCAN can give a metal moments that are too large, or that the real one lacks, and can choose the wrong order."], "values": {"mean_charges_e": {"Mn": 0.84, "Ni": 0.0, "Au": -0.84}, "mean_basin_volumes_Å3": {"Mn": 10.4, "Ni": 11.7, "Au": 18.3}}, "structure": {"cell": {"a": 3.79, "c": 3.633}, "sites": [["Mn", "1a", 0, 0, 0], ["Ni", "2e", 0, 0.5, 0.5], ["Au", "1c", 0.5, 0.5, 0]], "relaxed_in": "r²SCAN", "starting_structure": "a calculated one from the Alexandria database"}, "ground_state": {"method": "r²SCAN", "program": "our DFT code", "energy_above_hull_meV_per_atom": 43, "magnetic_order": "ferromagnetic"}, "run_times": {"this_property": ["Our DFT code, r²SCAN single point with Bader charges (4 atoms, 3,888 k-points, spin-polarised): 1.7 min on 4 vCPUs (AMD EPYC)."]}}